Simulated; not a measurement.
{"formula": "ScCu2In", "space_group": "Fm-3m", "property": "surface energy and work function", "of": {"face": "(1 1 1)", "terminations": ["half a plane of Cu, with Sc at 0.92 Å beneath it as cut", "half a plane of Cu, with In at 0.92 Å beneath it as cut"]}, "method": {"name": "r²SCAN on a slab", "program": "dft", "known_error": "In our r²SCAN tests, work functions were 0.2 eV too low on average and up to 0.7 (37 faces of 16 crystals), and five elements' mean surface energies within 21% of measurement; compounds' are untested."}, "notes": ["The surface stress is rough: in our test on one face of a metal, it went from 0.8 to 1.9 N/m with the mesh and the thickness.", "The cut leaves half of one plane on each side, and a face that ends in a whole plane can have very different values.", "The cut breaks 17.1 Cu–Cu (3.18 Å), 17.1 Cu–In (2.75 Å), 17.1 Sc–Cu (2.75 Å) and 17.1 Sc–In (3.18 Å) bonds per nm², for the two new faces together.", "The slab's two sides differ, so its energy and stress are their means, and any pair of numbers is in the order of the terminations.", "The slab is bare and stoichiometric. A learned potential (PET-OMat) chose its cut and starting positions, from which r²SCAN relaxed it, with its middle held. A reconstruction may have been missed, and no other thickness was tried."], "values": {"mean_surface_energy_J_per_m2": 1.6, "work_function_eV": [3.63, 4.13], "mean_tensile_surface_stress_averaged_over_directions_N_per_m": 1.6, "outer_atoms_move_out_from_slab_middle_A": [{"Cu": -0.39}, {"Cu": -0.31}]}, "structure": {"cell": {"a": 6.362}, "sites": [["Sc", "4a", 0, 0, 0], ["Cu", "8c", 0.25, 0.25, 0.25], ["In", "4b", 0.5, 0.5, 0.5]], "relaxed_in": "r²SCAN", "starting_structure": "a measured one from the Crystallography Open Database", "slab": {"atoms": 32, "thickness_A": 14.7, "surface_cell": {"a": 4.5, "b": 7.79, "gamma": 90.0}}}, "ground_state": {"method": "r²SCAN", "program": "dft", "energy_above_hull_meV_per_atom": 9, "magnetic_order": "none"}, "notes_on_the_results": {"notes": ["Another cut of this face gives 1.54 J/m², as the mean of its two sides."]}, "run_times": {"this_property": ["The learned potential PET-OMat, first guess at the structure, which DFT may not use (4 atoms): 15 s on 4 vCPUs (AMD EPYC).", "The learned potential PET-OMat, screening and relaxations of candidate slabs, 3 runs (at most 112 atoms): from 24 s (1 face) to 89 s (8 faces) on 16 vCPUs (AMD EPYC), summing to 2.4 min.", "r²SCAN relaxation in a fixed cell, 5 runs (cell with vacuum): from 18 s (20 atoms, 81 k-points, 4 steps) to 86 s (32 atoms, 45 k-points, 5 steps) on 16 vCPUs (AMD EPYC), summing to 3.6 min.", "r²SCAN single point, 7 runs: from 19 s (16 atoms, 169 k-points, cell with vacuum) to 85 s (32 atoms, 91 k-points, cell with vacuum) on 16 vCPUs (AMD EPYC), summing to 4.8 min.", "r²SCAN single point, 3 runs (4 atoms): from 36 s (3,042 k-points) to 72 s (3,393 k-points) on 4 vCPUs (AMD EPYC), summing to 2.5 min.", "Together these used 3.1 vCPU-hours.", "These runs were for 5 cuts of its faces together."]}}